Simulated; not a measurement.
{"formula": "YZrAu2", "space_group": "Amm2", "property": "plasma frequency and Fermi velocity", "method": {"name": "r²SCAN", "program": "The DFT code and BoltzTraP2 26.3.1", "known_error": "In our tests on 28 metals, its plasma frequencies missed the measured ones by 13% in the median and were mostly too high, most of all in the magnets Fe and FeSn, at 1.7 and 2.6 times the measured."}, "notes": ["BoltzTraP2 interpolated the bands from 606 irreducible k-points. The sums over the Fermi surface are at 300 K, without spin–orbit coupling. The plasma frequency is Drude's, unscreened. All electrons are taken to have one mean free path λ, which isn't calculated. Correlations that make electrons heavier are left out."], "structure": {"cell": {"a": 4.5, "b": 3.612, "c": 10.808}, "sites": [["Y", "2a", 0, 0, 0], ["Zr", "2b", 0.5, 0, 0.2809], ["Au", "2a", 0, 0, 0.7319], ["Au", "2b", 0.5, 0, 0.5554]], "relaxed_in": "r²SCAN", "starting_structure": "a calculated one from the Alexandria database"}, "values": {"plasma_frequency_eV": 3.27, "rms_fermi_velocity_1e5_m_per_s": 3.55, "resistivity_times_mean_free_path_1e-16_ohm_m2": 17.8, "lowest_plasma_frequency_eV": 2.06, "highest_plasma_frequency_eV": 4.39, "resistivity_times_mean_free_path_along_best_axis_1e-16_ohm_m2": 10.0, "resistivity_times_mean_free_path_along_worst_axis_1e-16_ohm_m2": 40.2}, "ground_state": {"method": "r²SCAN", "program": "dft", "energy_above_hull_meV_per_atom": 50, "magnetic_order": "none"}, "notes_on_the_results": {"notes": ["The plasma frequency is 4.39 eV along b, 2.93 along a and 2.06 along c, with a root mean square of 3.27. On their own k-mesh, these sums have 0.71 states per eV and atom at the Fermi level.", "The resistivity times λ is 10.0 × 10⁻¹⁶ Ω m² along b, 22.7 along a and 40.2 along c, with a harmonic mean of 17.8.", "The remaining notes are on the crystal's structure and ground state.", "The crystal's relaxation began in space group Pm with 4 atoms in the primitive cell, and ended within 0.03 Å of the higher symmetry of space group Amm2."]}, "run_times": {"this_property": ["r²SCAN single point with band energies, 2 runs (4 atoms, 480 k-points): 17 s (bands at 224 k-points) and 22 s (bands at 320 k-points) on 4 vCPUs (AMD EPYC).", "r²SCAN single point with band energies (4 atoms, 480 k-points, bands at 606 k-points): 10 s on 16 vCPUs (AMD EPYC).", "BoltzTraP2, band interpolation and Boltzmann transport, 2 runs (4 atoms, 4 bands): 5 s (224 irreducible k-points) and 5 s (606 irreducible k-points) on 4 vCPUs (AMD EPYC).", "Together these used 5.9 vCPU-minutes."]}}